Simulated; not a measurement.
{"formula": "C12H24CdCl6N4O2", "space_group": "P-1", "property": "Bader charges", "method": {"name": "r²SCAN+rVV10, with Bader's analysis of the density", "program": "our DFT code", "known_error": "In our tests on over 100 crystals, our DFT code's and VASP's mean charges of an element differed by 0.01 e in the median, and by about 0.3 e at most, in perchlorates, where our DFT code's match a calculation with all the electrons."}, "notes": ["Sites are numbered by element in the order of the structure's list, and are given only where an element's atoms differ by 0.05 e or more.", "A Bader charge is not an oxidation state: in a salt it's usually smaller, and in an alloy it also counts how the atoms share the space.", "Our own script averages the atoms' charges, and gives any maximum of the density on a bond between two like atoms of a non-metal or metalloid to those atoms.", "The remaining notes are on the crystal's structure and ground state.", "In a crystal of molecules, the gap in r²SCAN+rVV10 was typically 35 to 45% narrower than by G₀W₀ in our tests."], "structure": {"cell": {"a": 7.639, "b": 7.713, "c": 9.593, "alpha": 79.98, "beta": 81.28, "gamma": 66.93}, "sites": [["N", "2i", 0.2709, 0.3537, 0.9524], ["N", "2i", 0.3914, 0.8497, 0.4543], ["H", "2i", 0.0307, 0.0049, 0.6348], ["H", "2i", 0.0688, 0.1832, 0.6372], ["H", "2i", 0.1546, 0.5724, 0.6299], ["H", "2i", 0.1515, 0.3581, 0.9109], ["H", "2i", 0.2163, 0.4464, 0.3951], ["H", "2i", 0.2239, 0.4281, 0.0393], ["H", "2i", 0.2642, 0.9616, 0.4833], ["H", "2i", 0.3147, 0.5913, 0.8363], ["H", "2i", 0.3102, 0.8654, 0.2555], ["H", "2i", 0.3482, 0.2138, 0.9869], ["H", "2i", 0.474, 0.6027, 0.1113], ["H", "2i", 0.5243, 0.172, 0.3463], ["Cd", "1a", 0, 0, 0], ["C", "2i", 0.283, 0.4507, 0.6058], ["C", "2i", 0.3161, 0.3816, 0.4757], ["C", "2i", 0.389, 0.4375, 0.8462], ["C", "2i", 0.4168, 0.3656, 0.7058], ["C", "2i", 0.4201, 0.7885, 0.3273], ["C", "2i", 0.4833, 0.2307, 0.4469], ["O", "2i", 0.0699, 0.1005, 0.5711], ["Cl", "2i", 0.0504, 0.1748, 0.1964], ["Cl", "2i", 0.093, 0.6624, 0.1693], ["Cl", "2i", 0.3535, 0.9232, 0.8946]], "relaxed_in": "r²SCAN+rVV10", "starting_structure": "a measured one from the Crystallography Open Database"}, "values": {"mean_charges_e": {"N": -1.25, "H": 0.34, "Cd": 1.21, "C": 0.21, "O": -1.22, "Cl": -0.73}, "charges_of_unlike_sites_e": {"N1": -1.12, "N2": -1.39, "H1": 0.6, "H2": 0.6, "H3": 0.14, "H4": 0.48, "H5": 0.14, "H6": 0.49, "H7": 0.56, "H8": 0.12, "H9": 0.18, "H10": 0.49, "H11": 0.1, "H12": 0.18, "C1": -0.04, "C2": 0.01, "C3": 0.29, "C4": 0.03, "C5": 0.5, "C6": 0.45}, "mean_basin_volumes_Å3": {"N": 12.9, "H": 4.0, "Cd": 15.9, "C": 10.0, "O": 18.8, "Cl": 31.4}}, "ground_state": {"method": "r²SCAN+rVV10", "program": "our DFT code", "energy_above_hull_meV_per_atom": 133, "magnetic_order": "none"}, "run_times": {"this_property": ["Our DFT code, r²SCAN+rVV10 single point with Bader charges (49 atoms, 80 k-points): 25 s on 16 vCPUs (AMD EPYC)."]}}